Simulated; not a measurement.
{"material": "P6₃/mmc Ti₃AlC₂(0001) on Fm-3m TaN(100)", "family": "joints between two conductors", "design": {"substrate": "TaN Fm-3m", "film": "Ti3AlC2", "fit": 1}, "method": "One abrupt interface between two stoichiometric slabs in vacuum, at 0 K, with the film strained to the substrate. Each crystal was relaxed beforehand in r²SCAN+rVV10 in VASP. The learned potential PET-MAD ranked its faces and endings, and with D3 chose the arrangement, and but for a ferromagnet set the film's thinning and inner displacements and each slab's far face, which DFT holds as they are. r²SCAN+rVV10 in our DFT code (PAW, 480 eV, dipole correction) relaxed up to 6 Å on each side of the interface, and the same atoms of each slab alone, for up to three pairs of endings. The values are those of the pair with the highest work of separation less what its two cuts cost in the potential.", "check_against_measurements": {"summary": "The works were compared with published values for 30 pairs. The 6 pairs of solid elements, whose values rest on estimated surface energies, were 0.27 J/m² off (root mean square), but the 24 of a metal on a carbide, nitride or boride, mostly measured as liquid drops and then raised by 28% (the median by which the solid metals' calculated surface energies exceed their liquids' measured surface tensions), were 1.3 J/m² too high on average, and their differences hardly beat predicting none (1.15 against 1.26 J/m²). The work functions of 41 faces, nearly all of elements, were 0.31 eV off, and 0.11 eV too low on average. Works between other compounds, and the distance, are unchecked. About a fifth of the library was added after this comparison: most of its magnets, ordered alloys and semimetals, every crystal of over 24 atoms, and those with Pr, Nd or a noble gas.", "properties": {"work of separation": {"bar": "missed, with an error in a change of 1.18 J/m², against a bar of 0.45 and 1.44 for predicting no change", "least_change_taken_as_resolved": "1.45 J/m²"}, "contact potential": {"bar": "missed, with an error in a change of 0.41 eV, against a bar of 0.30 and 0.82 for predicting no change", "least_change_taken_as_resolved": "0.45 eV"}}}, "warnings": ["Nothing tests whether the two crystals would react, or whether this interface could be grown. Other faces, endings or oxygen contents can give very different values."], "caution": "Some of these results are doubtful; see the notes after them.", "substrate": {"formula": "TaN", "space_group": "Fm-3m", "lattice_lengths_A": [4.389, 4.389, 4.389], "face": "(100)", "cells_in_the_ending": 1, "outer_planes_before_relaxing": "TaN, TaN at 2.2 Å", "bare_work_function_eV": 3.09}, "film": {"formula": "Ti3AlC2", "space_group": "P6_3/mmc", "lattice_lengths_A": [3.067, 3.067, 18.604], "face": "(0001)", "cells_in_the_ending": 1, "outer_planes_before_relaxing": "Ti, C at 1.1 Å, Ti at 2.4 Å", "bare_work_function_eV": 4.83}, "fit": "6 cells of Ti₃AlC₂(0001) on 5 of TaN(100), with [11-20] along [011], in 48.1 Å² and 132 atoms; the film is strained by +1.2% and −2.6% in the plane and +0.5% along its normal", "values": {"work_of_separation_J_per_m2": 3.79, "shortest_distance_across_A": 2.03, "contact_potential_eV": 1.73}, "standard_errors": {}, "definitions": {"work_of_separation_J_per_m2": "The energy to part the interface into two relaxed slabs, with the film still strained.", "shortest_distance_across_A": "The shortest distance between an atom of the substrate and one of the film.", "contact_potential_eV": "The film's work function less the substrate's, on the bare faces that join."}, "search": ["the learned potential PET-MAD, with D3's dispersion, relaxed 32 placings of 2 pairs of endings, and has a work of separation of 3.92 J/m² for this one", "TaN ends, before relaxing and in one cell of its face, in TaN, TaN at 2.2 Å", "Ti₃AlC₂ ends, before relaxing and in one cell of its face, in Ti, C at 1.1 Å, Ti at 2.4 Å"], "other_endings": [], "bonding": "shortest distance across 2.03 Å (Ti–N, the film's atom first); contacts within 1.17 times their covalent radii and 0.7 Å of both atoms' shortest: Ti–N 20.8 per nm² at 2.03–2.39 Å, Ti–Ta 8.3 per nm² at 2.78–2.86 Å", "structure": {"cell_A": [[3.103, 0.0, 0.0], [0.0, 15.516, 0.0], [0.0, 0.0, 44.8]], "symbols": "Ta N Ta N Ta N Ta N Ta N Ta N Ta N Ta N Ta N Ta N Ta N Ta N Ta N Ta N Ta N Ta N Ta N Ta N Ta N Ta N Ta N Ta N Ta N Ta N Ta N Ta N Ta N Ta N Ta N Ta N Al Ti C Ti C Ti Al Ti C Ti C Ti Al Ti C Ti C Ti Al Ti C Ti C Ti Al Ti C Ti C Ti Al Ti C Ti C Ti Al Ti C Ti C Ti Al Ti C Ti C Ti Al Ti C Ti C Ti Al Ti C Ti C Ti Al Ti C Ti C Ti Al Ti C Ti C Ti", "substrate_atoms": 60, "positions_from_the_learned_potential_A": [[1.27, 1.45, 7.63], [2.83, 15.42, 7.27], [2.87, 15.44, 9.56], [1.31, 1.48, 9.81], [1.26, 1.46, 12.02], [2.8, 15.42, 11.81], [2.91, 15.46, 14.02], [1.36, 1.52, 14.31], [1.35, 1.49, 16.53], [2.9, 15.46, 16.21], [2.89, 0.16, 18.44], [1.34, 1.66, 18.82], [1.27, 4.55, 7.63], [2.83, 3.0, 7.27], [2.87, 3.02, 9.56], [1.31, 4.58, 9.81], [1.26, 4.57, 12.02], [2.8, 3.01, 11.81], [2.91, 3.07, 14.03], [1.36, 4.6, 14.31], [1.34, 4.69, 16.54], [2.9, 3.05, 16.31], [2.89, 3.23, 18.56], [1.34, 4.52, 19.74], [1.27, 7.65, 7.63], [2.83, 6.11, 7.27], [2.87, 6.13, 9.56], [1.31, 7.68, 9.81], [1.26, 7.67, 12.02], [2.8, 6.11, 11.81], [2.91, 6.14, 14.0], [1.36, 7.7, 14.31], [1.34, 7.59, 16.53], [2.9, 6.14, 16.13], [2.9, 6.14, 18.89], [1.35, 7.8, 19.78], [1.27, 10.76, 7.63], [2.83, 9.21, 7.27], [2.87, 9.23, 9.56], [1.31, 10.79, 9.81], [1.26, 10.77, 12.02], [2.8, 9.22, 11.81], [2.91, 9.22, 14.02], [1.36, 10.8, 14.28], [1.35, 10.81, 16.48], [2.9, 9.26, 16.31], [2.91, 9.02, 18.53], [1.35, 10.62, 18.56], [1.27, 13.86, 7.63], [2.83, 12.31, 7.27], [2.87, 12.33, 9.56], [1.31, 13.89, 9.81], [1.26, 13.87, 12.02], [2.8, 12.32, 11.81], [2.91, 12.38, 14.02], [1.36, 13.92, 14.3], [1.35, 13.91, 16.55], [2.9, 12.34, 16.29], [2.9, 12.38, 18.59], [1.35, 12.95, 19.9], [2.91, 0.14, 37.53], [2.9, 13.9, 35.29], [1.35, 14.76, 34.19], [2.9, 0.11, 32.91], [2.9, 13.89, 31.61], [1.35, 14.75, 30.52], [2.9, 0.09, 28.23], [1.35, 14.75, 25.95], [2.9, 13.9, 24.83], [2.9, 0.11, 23.46], [1.35, 14.82, 22.18], [2.9, 13.86, 21.02], [1.36, 13.07, 37.53], [1.35, 11.32, 35.29], [2.9, 12.17, 34.19], [1.35, 13.04, 32.91], [1.35, 11.31, 31.61], [2.9, 12.16, 30.52], [1.35, 13.02, 28.23], [2.9, 12.16, 25.95], [1.35, 11.32, 24.84], [1.35, 13.05, 23.51], [2.9, 12.14, 22.22], [1.35, 11.28, 21.04], [2.91, 10.49, 37.53], [2.9, 8.73, 35.29], [1.35, 9.59, 34.19], [2.9, 10.45, 32.91], [2.9, 8.72, 31.61], [1.35, 9.58, 30.52], [2.9, 10.43, 28.23], [1.35, 9.57, 25.95], [2.9, 8.74, 24.88], [2.9, 10.45, 23.52], [1.35, 9.55, 22.27], [2.9, 8.55, 21.27], [1.36, 7.9, 37.53], [1.35, 6.15, 35.29], [2.9, 7.0, 34.19], [1.35, 7.86, 32.91], [1.35, 6.13, 31.61], [2.9, 6.99, 30.52], [1.35, 7.84, 28.23], [2.9, 6.99, 25.95], [1.35, 6.14, 24.92], [1.35, 7.87, 23.63], [2.9, 6.97, 22.43], [1.35, 6.16, 21.29], [2.91, 5.32, 37.53], [2.9, 3.56, 35.29], [1.35, 4.41, 34.19], [2.9, 5.28, 32.91], [2.9, 3.55, 31.61], [1.35, 4.4, 30.52], [2.9, 5.26, 28.23], [1.35, 4.4, 25.95], [2.9, 3.53, 24.89], [2.9, 5.28, 23.65], [1.35, 4.45, 22.48], [2.9, 3.79, 21.28], [1.36, 2.73, 37.53], [1.35, 0.97, 35.29], [2.9, 1.83, 34.19], [1.35, 2.69, 32.91], [1.35, 0.96, 31.61], [2.9, 1.82, 30.52], [1.35, 2.67, 28.23], [2.9, 1.82, 25.95], [1.35, 0.95, 24.84], [1.35, 2.67, 23.55], [2.9, 1.89, 22.15], [1.35, 1.08, 20.98]], "relaxed_positions_A": [[1.27, 1.45, 7.63], [2.83, 15.42, 7.27], [2.87, 15.44, 9.56], [1.31, 1.48, 9.81], [1.26, 1.46, 12.02], [2.8, 15.42, 11.81], [3.06, 15.63, 14.02], [1.52, 1.66, 14.32], [1.46, 1.57, 16.54], [3.03, 15.55, 16.22], [3.04, 0.32, 18.46], [1.53, 1.81, 18.85], [1.27, 4.55, 7.63], [2.83, 3.0, 7.27], [2.87, 3.02, 9.56], [1.31, 4.58, 9.81], [1.26, 4.57, 12.02], [2.8, 3.01, 11.81], [3.08, 3.2, 14.02], [1.52, 4.72, 14.34], [1.49, 4.81, 16.57], [3.04, 3.18, 16.34], [3.14, 3.39, 18.58], [1.52, 4.69, 19.67], [1.27, 7.65, 7.63], [2.83, 6.11, 7.27], [2.87, 6.13, 9.56], [1.31, 7.68, 9.81], [1.26, 7.67, 12.02], [2.8, 6.11, 11.81], [3.09, 6.27, 14.0], [1.52, 7.81, 14.31], [1.48, 7.71, 16.58], [3.05, 6.27, 16.15], [3.06, 6.3, 18.89], [1.5, 7.96, 19.75], [1.27, 10.76, 7.63], [2.83, 9.21, 7.27], [2.87, 9.23, 9.56], [1.31, 10.79, 9.81], [1.26, 10.77, 12.02], [2.8, 9.22, 11.81], [3.06, 9.34, 14.03], [1.5, 10.96, 14.15], [1.46, 10.88, 16.3], [3.03, 9.32, 16.28], [3.04, 9.24, 18.53], [1.49, 10.85, 18.34], [1.27, 13.86, 7.63], [2.83, 12.31, 7.27], [2.87, 12.33, 9.56], [1.31, 13.89, 9.81], [1.26, 13.87, 12.02], [2.8, 12.32, 11.81], [3.04, 12.58, 14.01], [1.5, 14.08, 14.3], [1.48, 14.04, 16.58], [3.03, 12.47, 16.31], [3.04, 12.5, 18.58], [1.49, 13.06, 19.91], [3.05, 0.34, 37.57], [3.04, 14.1, 35.33], [1.49, 14.96, 34.23], [3.04, 0.3, 32.94], [3.04, 14.09, 31.65], [1.49, 14.95, 30.56], [3.04, 0.28, 28.27], [1.49, 14.95, 25.98], [3.04, 14.1, 24.87], [3.04, 0.31, 23.51], [1.49, 14.99, 22.22], [3.05, 14.05, 21.07], [1.49, 13.27, 37.57], [1.49, 11.52, 35.33], [3.04, 12.37, 34.23], [1.49, 13.23, 32.94], [1.49, 11.51, 31.65], [3.04, 12.36, 30.56], [1.49, 13.21, 28.27], [3.04, 12.36, 25.98], [1.49, 11.51, 24.89], [1.49, 13.25, 23.57], [3.04, 12.35, 22.3], [1.49, 11.49, 21.2], [3.05, 10.69, 37.57], [3.04, 8.93, 35.33], [1.49, 9.78, 34.23], [3.04, 10.65, 32.94], [3.04, 8.92, 31.65], [1.49, 9.77, 30.56], [3.04, 10.63, 28.27], [1.49, 9.77, 25.98], [3.04, 8.93, 24.91], [3.04, 10.63, 23.59], [1.49, 9.73, 22.32], [3.05, 8.78, 21.27], [1.49, 8.1, 37.57], [1.49, 6.35, 35.33], [3.04, 7.2, 34.23], [1.49, 8.06, 32.94], [1.49, 6.33, 31.65], [3.04, 7.19, 30.56], [1.49, 8.04, 28.27], [3.04, 7.19, 25.98], [1.49, 6.34, 24.95], [1.49, 8.06, 23.65], [3.05, 7.18, 22.43], [1.5, 6.35, 21.29], [3.05, 5.51, 37.57], [3.04, 3.76, 35.33], [1.49, 4.61, 34.23], [3.04, 5.48, 32.94], [3.04, 3.75, 31.65], [1.49, 4.6, 30.56], [3.04, 5.46, 28.27], [1.49, 4.6, 25.98], [3.04, 3.74, 24.91], [3.04, 5.48, 23.66], [1.49, 4.65, 22.47], [3.03, 3.96, 21.3], [1.49, 2.93, 37.57], [1.49, 1.17, 35.33], [3.04, 2.03, 34.23], [1.49, 2.89, 32.94], [1.49, 1.16, 31.65], [3.04, 2.02, 30.56], [1.49, 2.87, 28.27], [3.04, 2.02, 25.98], [1.49, 1.16, 24.87], [1.49, 2.87, 23.58], [3.04, 2.08, 22.18], [1.49, 1.2, 21.04]], "largest_force_eV_per_A": 0.034}, "notes_on_the_results": {"known_limit": "The crystals have begun to react or mix, which the values include, where atoms have lost at least half of their shortest bonds to their own crystal and are bonded to the other: 1 N of TaN (from Ta to Ti).", "warnings": ["The interface has rearranged, moving an atom of N in TaN by 1.7 Å. The work includes that, and another search could end elsewhere."]}, "run_times": ["structure search with the learned potential PET-MAD and D3 (132 atoms): 249 s on 16 vCPUs (AMD EPYC).", "r²SCAN+rVV10 relaxation of a slab in our DFT code, 4 runs (60 to 132 atoms): 82 to 1,087 s each on 16 vCPUs (AMD EPYC).", "r²SCAN+rVV10 single point of a slab in our DFT code, 3 runs (60 to 132 atoms): 65 to 179 s each on 16 vCPUs (AMD EPYC, Intel Xeon)."]}